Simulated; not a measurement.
{"formula": "SrAu2Ga", "space_group": "Pnma", "property": "orbital make-up of the electronic states", "method": {"name": "r²SCAN, with Löwdin's projections of the states", "program": "our DFT code", "known_error": "In our tests on 61 crystals, our DFT code and VASP agreed within 0.05 eV on a centre and 1 point on a share nine times in ten, but another choice of orbitals often changes a share by 10 to 60% of itself, and typically moves a centre by 0.1 eV, or by 0.3 for an early metal's d and 0.7 for a metal's p."}, "notes": ["Our DFT code projects the states on free atoms' orbitals, made orthogonal by Löwdin's method, and our own script averages over energy, so counts and shares are approximate.", "A shell's centre is the mean energy of the middle 80% of its filled states, over all its element's atoms, and its marks are the means around their 10% and 90% points. Its count includes its share of the bonds, so a formally empty shell has one too.", "Energies are from the Fermi level, and states are counted down to −12 eV, or −17 for Ga 4s and Ga 4p. A shell may have gaps between its marks, so its centre is a mean and needn't be a level. Weight in a distant band can pull a mark far out, and the centre too.", "Densities of states are of both spins, and are converged to about 5%, except beside narrow peaks and in dips. Those at the Fermi level are averaged over about 0.1 eV, so beside a steep edge they take in its tail.", "The rest of the states lies in shells that aren't named, such as most elements' outer s, or in no orbital, as between the atoms. Most metals' empty p shells aren't projected on, so their neighbours' counts and shares take in part of that weight.", "The empty d shell of Sr is projected on for the shares, and not for the counts.", "The d shell of Sr is wide enough to take in part of the neighbours' states, so its weight at the Fermi level can be too high.", "These states are calculated without spin–orbit coupling, which would split Au 5d."], "caution": "The crystal's structure or ground state is in some doubt; see the notes after the results.", "structure": {"cell": {"a": 7.959, "b": 7.157, "c": 6.225}, "sites": [["Sr", "4c", 0.0222, 0.25, 0.1492], ["Au", "8d", 0.1807, 0.0538, 0.5796], ["Ga", "4c", 0.3664, 0.25, 0.8567]], "relaxed_in": "r²SCAN", "starting_structure": "a calculated one from the Alexandria database"}, "values": {"filled_shells": {"Au 5d": {"electrons_per_atom": 9.7, "centre_eV": -4.89, "lower_mark_eV": -6.0, "upper_mark_eV": -3.8}, "Ga 4s": {"electrons_per_atom": 1.5, "centre_eV": -6.63, "lower_mark_eV": -8.9, "upper_mark_eV": -1.7}, "Ga 4p": {"electrons_per_atom": 2.8, "centre_eV": -3.05, "lower_mark_eV": -6.3, "upper_mark_eV": -0.5}}, "states_at_the_fermi_level_per_eV_per_atom": 0.23, "mean_states_per_eV_per_atom_in_ranges_from_the_fermi_level": {"−1.5 to 0 eV": 0.31, "−0.3 to 0 eV": 0.26, "0 to 0.3 eV": 0.29, "0 to 1.5 eV": 0.4}, "shares_at_the_fermi_level_percent": {"Ga 4p": 37, "Sr 4d": 27, "Au 5d": 9, "Ga 4s": 3, "the rest": 23}, "states_at_the_fermi_level_per_eV_per_atom_of_its_element": {"Sr 4d": 0.25, "Au 5d": 0.043, "Ga 4s": 0.027, "Ga 4p": 0.34}}, "ground_state": {"method": "r²SCAN", "program": "our DFT code", "energy_above_hull_meV_per_atom": 30, "magnetic_order": "none"}, "notes_on_the_results": {"notes": ["Within 1.5 eV of the Fermi level the density of states, per eV and atom and averaged over about 0.1 eV, is highest (0.48) at +0.40 eV. Within 1.5 eV of the Fermi level it is lowest (0.23) at the Fermi level.", "The remaining notes are on the crystal's structure and ground state.", "Learned potentials relaxed some other structures of this formula and put them higher, and DFT didn't calculate them, so one may still be lower."]}, "run_times": {"this_property": ["Our DFT code, r²SCAN single point with density of states, 2 runs (16 atoms, 150 k-points, 891-point k-mesh for the density of states): 39 to 82 s each on 16 vCPUs.", "Of these, the runs added for the analysis of the shells (methods run: r²SCAN) used 10 vCPU-minutes.", "Of these, the runs added for the analysis of the Fermi level (methods run: r²SCAN) used 22 vCPU-minutes.", "A calculation may also rest on runs that weren't added for it."]}}